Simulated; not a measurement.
{"formula": "Ti4VRh3", "space_group": "I4/mmm", "property": "relaxed structure and formation energy", "method": {"name": "r²SCAN", "program": "dft", "known_error": "On alloys and other crystals with few anions or none in our tests, it missed measured formation enthalpies by 0.05 eV per atom and volumes by 1.5% on average. Its competing phases and elements may have used one too. Put on one zero, their energies agreed within 0.13 meV per atom in nine of ten, but about one magnetic run in fifty ended in another state."}, "notes": ["A learned potential took the relaxation's first steps, and DFT finished it. No distortion of lower symmetry was looked for, except any that an order of spins or orbitals brings, so the crystal may be unstable against one.", "The hull is built from a list of measured and predicted phases of these elements, in the same method. Most of those were relaxed by a learned potential and then loosely by DFT, which in a few left the potential's cell as it was.", "In our tests the cohesive energies of 22 transition metals missed by 0.4 eV per atom on average, and a compound carries its elements' errors in proportion.", "The states at the Fermi level are averaged over about 0.1 eV.", "A label such as Rh1 counts that element's sites, in the structure's order.", "The formation energy is relative to ω-Ti (lower in r²SCAN than its usual form), bcc V and fcc Rh.", "Our list of phases has no other structure of this formula, so none was compared."], "structure": {"cell": {"a": 4.355, "c": 12.296}, "sites": [["Ti", "8g", 0, 0.5, 0.1222], ["V", "2a", 0, 0, 0], ["Rh", "2b", 0, 0, 0.5], ["Rh", "4e", 0, 0, 0.2514]], "relaxed_in": "r²SCAN", "before_relaxation": {"source": "a guess, made by putting other elements into another crystal's structure, and relaxing or resizing it with learned potentials", "space_group": "I4/mmm", "cell": {"a": 4.365, "c": 12.292}, "sites": [["Ti", "8g", 0, 0.5, 0.1224], ["V", "2a", 0, 0, 0], ["Rh", "2b", 0, 0, 0.5], ["Rh", "4e", 0, 0, 0.2498]]}}, "values": {"formation_energy_eV_per_atom": -0.683, "energy_above_hull_meV_per_atom": 0, "cohesive_energy_eV_per_atom": 5.65, "band_gap_eV": 0.0, "states_at_fermi_level_per_eV_per_atom": 0.37, "unenhanced_sommerfeld_coefficient_mJ_per_K2_per_mol_of_atoms": 0.87, "density_g_per_cm3": 7.85, "volume_Å3_per_atom": 14.58, "magnetic_order": "none", "list_of_orders": [{"order": "parallel spins (0.3 μB on V)", "energy_meV_per_magnetic_atom": -0.9}, {"order": "spins opposed in all of the V–V pairs at 6.88 Å (0.3 μB on V)", "energy_meV_per_magnetic_atom": -0.8}, {"order": "no moments", "energy_meV_per_magnetic_atom": 0}], "dimensions_of_bonding": 3, "is_polar": false, "nearest_neighbours_Å": {"Ti–Rh": 2.65, "Ti–V": 2.65}, "neighbours": {"Ti": "2 V at 2.65 Å, 6 Rh (2 at 2.65, 2 at 2.68 and 2 at 2.70 Å) and 6 Ti (1 at 3.00, 4 at 3.08 and 1 at 3.14 Å)", "V": "8 Ti at 2.65 Å and 6 Rh (4 at 3.08 and 2 at 3.09 Å)", "Rh1": "8 Ti at 2.65 Å, 2 Rh at 3.06 Å and 4 V at 3.08 Å", "Rh2": "8 Ti (4 at 2.68 and 4 at 2.70 Å), 5 Rh (1 at 3.06 and 4 at 3.08 Å) and 1 V at 3.09 Å"}, "lowest_mixture_of_other_formulas": [{"formula": "Ti6VRh5", "space_group": "Cmmm", "share_of_atoms": 0.692, "formation_energy_eV_per_atom": -0.73, "structure_is_from": "Alexandria"}, {"formula": "Ti2Rh", "space_group": "I4/mmm", "share_of_atoms": 0.231, "formation_energy_eV_per_atom": -0.667, "structure_is_from": "the Materials Project"}, {"formula": "V7Rh", "space_group": "I4/mmm", "share_of_atoms": 0.077, "formation_energy_eV_per_atom": -0.214, "structure_is_from": "Alexandria"}], "energy_above_that_mixture_meV_per_atom": -8}, "notes_on_the_results": {"notes": ["The relaxed crystal is itself among the listed phases, one built by analogy with a form of Ti₄VGa₃.", "This is the lowest state found from six collinear starts. The list's distances and energies, per V, are from rougher runs with fewer k-points, on the structure relaxed from parallel spins. With the full k-points, and relaxed only where that promised a gain, this state lies 0.2 meV per V below parallel spins."]}, "run_times": {"relaxation_and_ground_state": ["The learned potential PET-OMat, first guess at the structure, which DFT may not use (8 atoms): 6 s on 4 vCPUs (Intel Xeon).", "r²SCAN single point, 13 runs: from 7 s (8 atoms, 256 k-points, light settings) to 74 s (8 atoms, 784 k-points, spin-polarised) on 4 vCPUs (AMD EPYC), summing to 6.0 min.", "r²SCAN single point (16 atoms, 392 k-points, spin-polarised): 25 s on 16 vCPUs (AMD EPYC).", "r²SCAN relaxation, 3 runs (spin-polarised): from 23 s (8 atoms, 400 k-points, 6 steps) to 40 s (16 atoms, 392 k-points, 4 steps) on 16 vCPUs (AMD EPYC), summing to 88 s.", "r²SCAN single point (16 atoms, 128 k-points, spin-polarised, light settings): 2.0 min on 4 vCPUs (AMD EPYC).", "r²SCAN single point (16 atoms, 144 k-points, spin-polarised, light settings): 29 s on 16 vCPUs (AMD EPYC).", "r²SCAN single point with band energies (8 atoms, 400 k-points, bands at 184 k-points): 22 s on 4 vCPUs (AMD EPYC).", "Together these used 72 vCPU-minutes."]}}